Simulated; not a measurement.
{"formula": "InCr5Se8", "space_group": "C2/m", "property": "magnetocrystalline anisotropy and orbital moments", "method": {"name": "r²SCAN with spin–orbit coupling, in the projected form, by second variation, without the spins' canting", "program": "dft", "known_error": "On insulators with first-row d³ or high-spin d⁵ ions in our tests, it missed the measured anisotropy by up to 0.35 meV per magnetic atom. On eight of those in the DFT code, second variation missed by up to 0.13 meV, which was half of that crystal's measured value, and gave the wrong sign for one with a tiny anisotropy. r²SCAN has no unique form for spins that can tilt. On 60 random magnets with small cells, in the DFT code but with older PAW data and coarser k-meshes, the spin–orbit part in its multicollinear form, which we trust less, differed from the projected form's by a median of 21%, and had the other sign for 6."}, "notes": ["The anisotropy is for 0 K, and includes the dipolar energy. We haven't tested the orbital moments against measurements.", "An element's sites are numbered as they come in the structure.", "The remaining notes are on the crystal's structure and ground state.", "r²SCAN can choose the wrong magnetic order, or give one to a crystal that really has none."], "caution": "Some of these results are doubtful; see the notes after them.", "structure": {"cell": {"a": 18.967, "b": 3.658, "c": 9.061, "beta": 105.39}, "sites": [["In", "2a", 0, 0, 0], ["Cr", "2d", 0, 0.5, 0.5], ["Cr", "4i", 0.1575, 0, 0.4731], ["Cr", "4i", 0.2044, 0, 0.8342], ["Se", "4i", 0.0762, 0, 0.6513], ["Se", "4i", 0.2622, 0, 0.3446], ["Se", "4i", 0.33, 0, 0.0104], ["Se", "4i", 0.4172, 0, 0.6797]], "relaxed_in": "r²SCAN", "starting_structure": "a calculated one from the Materials Project"}, "values": {"anisotropy_constant_MJ_per_m3": 0.056, "anisotropy_energy_meV_per_magnetic_atom": 0.021, "easy_axis": "[0.69 0 1]", "hard_axis": "b", "direction_is_clear_of_the_known_error": false, "spin_magnetisation_T": 0.58, "orbital_moments_μB": {"spins along [0.69 0 1]": {"Cr1": 0.004, "Cr2": 0.002, "Se1": 0.007, "Se2": 0.004, "Se3": 0.008, "Se4": 0.008}, "spins along [1 0 −4]": {"Cr1": -0.001, "Cr2": 0.002, "Se1": 0.005, "Se2": 0.004, "Se3": 0.008, "Se4": 0.008}}}, "ground_state": {"method": "r²SCAN", "program": "dft", "energy_above_hull_meV_per_atom": 16, "magnetic_order": "ferromagnetic"}, "notes_on_the_results": {"notes": ["Spin–orbit coupling is added to the collinear state by second variation. In r²SCAN the spin moments within atomic spheres are Cr1 2.88, Cr2 2.94, Cr3 2.92, Se1 −0.10, Se2 −0.09, Se3 −0.14, Se4 −0.11 μB. Without spin–orbit coupling, and on a rough k-mesh, the gap is about 0.5 eV.", "The easiest direction comes out as [0.69 0 1]. Spins along [1 0 −4] cost 0.0210 meV per magnetic atom more, and along b, the hardest, 0.0315. The barrier between the first two is K = 0.056 MJ/m³, to within about 0.002 from the k-points and their smearing. K is less than semilocal functionals usually miss by in an insulator, so which direction is easier isn't settled.", "In meV per magnetic atom, the energy along [1 0 −4] less that along [0.69 0 1] is made of +0.0176 from spin–orbit coupling in second variation and +0.0035 from the dipolar fields between the atoms (without a sample's shape). Half the change in each element's spin–orbit energy is In +0.0022, Cr −0.0106, Se +0.0252. That splits what two elements cause together equally between them, and would add up to the first part if second order were exact.", "Orbital moments are means over a site's atoms, projected on orthogonalised (Löwdin) atomic orbitals, in second variation, and positive where parallel to the atom's spin.", "The anisotropy field 2|K|/M would be 0.242 T and the hardness 0.46, but no field, magnetic hardness or energy product is given as a value, since K's sign isn't settled.", "The dipolar part is summed over the spin density of the run without spin–orbit coupling. It leaves out each atom's field on itself, taking an atom to be all the points that lie nearest to it. With touching spheres as the atoms, it would be +0.0030 meV per magnetic atom, in place of +0.0035.", "In its projected form, r²SCAN sees the spin density only along the direction that is being tested, so a tilt of the spins away from that direction has no exchange field. Symmetry lets the spins cant when they lie along some of these directions. The projected form leaves out the energy of that canting, which can exceed the whole anisotropy, and reverse its sign. Second variation in the multicollinear form, which includes canting but can also give an ion a false anisotropy, above all one of spin ½, would make the whole energy along [1 0 −4] less that along [0.69 0 1] +0.0165 meV per magnetic atom, in place of +0.0210.", "The finest k-mesh has 480 points, with a smearing of 0.05 eV. The directions are compared by their free energies at that smearing. The PAW data and the cutoff, of 528 eV, are the defaults of the DFT code.", "The remaining notes are on the crystal's structure and ground state.", "The gap depends on the magnetic order: on the k-points of the final runs in r²SCAN, an order with opposed spins at +3.7 meV per Cr has a gap about 0.4 eV wider than the given order's.", "Without a U, the gap in r²SCAN of a compound with moments on an open d shell can be several times too narrow."]}, "run_times": {"this_property": ["r²SCAN single point (14 atoms, 60 k-points, spin-polarised): 28 s on 4 vCPUs (Intel Xeon).", "NumPy and SciPy, dipolar sum over the spin density: 10 s on 4 vCPUs (Intel Xeon).", "r²SCAN single point with force-theorem magnetic anisotropy, continued from the converged state, 3 runs (14 atoms, 60 k-points, spin-polarised): from 76 s to 5.4 min (480-point k-mesh for the non-self-consistent bands) on 4 vCPUs (Intel Xeon), summing to 11 min.", "Together these used 45 vCPU-minutes."]}}